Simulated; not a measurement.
{"what": "One H atom of 5 eV hits fluorinated monoclinic HfO₂(-111), with 18.3 F per nm², along the normal, as an ion from a plasma would", "aimed_at": "point 1 of an evenly scattered sequence", "series": "Other records change one of the energy, the projectile, the angle, the aim and the surface.", "method": "Born–Oppenheimer dynamics on r²SCAN forces from plane-wave PAW DFT in VASP, at a cutoff of 400 eV, with the PAW files F_GW_new, Hf_sv_GW, O_GW_new and H_GW, the Γ point, Gaussian smearing of 0.08 eV and no dipole correction. Our script moved the atoms by velocity Verlet, with a varying time step. The slab was relaxed in r²SCAN, to forces of 0.04 eV/Å, and starts at rest, with no thermal or zero-point motion. The H arrives as a neutral atom with 5 eV far from the surface, and stands for an ion that has been neutralised on its way in. It starts spin-polarised, and the total spin is free to change. The atoms at the slab's back are on weak springs, with friction and a mass of at least 16 daltons, so that they take up the shock as a deep solid would. Atoms over 4.6 Å to the side of the first contact have a weaker friction, which takes up what would have spread sideways, unless the projectile has touched them or they're off their sites. Spin-polarised states are tried as atoms come loose. They're also tried every 70 steps while a bond is broken. If a trial's state is lower, and the atom or group that gains the moment is loose, that gets the difference back as motion, having been pulled back by too high a state. Otherwise the difference is lost. Whatever comes clear of the slab is taken out of the cell, and its energy is corrected for the rest of its way by calculating it and the slab apart. The run ends 60 fs after the last atom had 1 eV or was on its way out, or at a limit of time or steps. It goes on for up to 510 fs after the hardest collision while a halogen, or a projectile heavier than He, is driven in and most of the energy is potential, since it may then rebound. If a bond has changed, an atom other than H is over 2 Å from its place, or the slab has gained or lost an atom, it's then relaxed with its back held, which is a sudden quench.", "surface": "The slab was cut from the bulk crystal, with 3 trilayers, of which the lowest is held. Some of the top layer's O were each exchanged for two F, at places that were sought with the learned potential PET-MAD and ranked in r²SCAN+rVV10. That layer is an oxyfluoride, with about a quarter of the F below the surface. Its back has the same ending, which is held too. The cell is Hf₃₆O₄₈F₄₈, over 131 Å², and 10.8 Å thick. Here only 45 atoms count as its back, and the rest are free.", "known_errors": "This is one trajectory, and no yield or mean. The first collision changes smoothly with the aim and the energy, but what leaves and what damage stays can change wholly with a shift of a few tenths of an Å, as a real surface's vibrations would bring. The surface is undamaged, where one under a plasma is soon disordered. The electrons stay in their ground state, so an ion's neutralisation energy and any heating of the electrons are left out. Along the part of its path that lies no more than 1 Å outside the slab, Lindhard and Scharff's formula puts the projectile's loss to them at 2.3 eV (45% of its energy), which is only a rough guide for so slow an atom, and ignores the slab's gap, which should lessen it. The usual cells' sizes and frictions were tested with the learned potential NEP89 and a ZBL repulsion, on 780 impacts of Ar at 25 to 75 eV on 13 surfaces, against cells of about 800 to 1,500 atoms, which for the amorphous ones were wider but no deeper. The projectile's fate was the same in 97%, and the energy that it kept differed by a mean 0.4% of the impact's. Where either cell lost an atom off its top, both lost as many in about 70%. The counts of broken bonds differed by 28% of their mean. This sort of impact hasn't been checked against measurements.", "depths": "Depths count down from the host's top, which is the highest atom of its own elements in the slab at rest, outside any loose molecule, and are negative above that. Bonds are judged by distance.", "first_atoms_near_the_line_of_flight_in_r²SCAN": [{"atom": "F", "depth_Å": -0.96, "off_the_line_by_Å": 1.14, "bonded_to": "2 Hf", "its_shortest_bond_Å": 2.0, "Bader_charge_e": -0.71}, {"atom": "Hf", "depth_Å": 0.48, "off_the_line_by_Å": 1.3, "bonded_to": "3 O and 4 F", "its_shortest_bond_Å": 1.96, "Bader_charge_e": 2.69}, {"atom": "O", "depth_Å": 0.09, "off_the_line_by_Å": 1.92, "bonded_to": "3 Hf", "its_shortest_bond_Å": 1.96, "Bader_charge_e": -1.25}, {"atom": "F", "depth_Å": 1.08, "off_the_line_by_Å": 0.93, "bonded_to": "3 Hf", "its_shortest_bond_Å": 2.13, "Bader_charge_e": -0.78}], "outcome_in_r²SCAN": "The H stays, and once relaxed lies 1.9 Å beneath the host's top, bonded to 1 O (1.01 Å). Nothing leaves within 239 fs. Once relaxed, atoms of the slab that have moved by over 1 Å: none. The furthest move is 0.75 Å. Bonds between its remaining atoms that are broken: 1 Hf–F. New ones: none.", "the_trajectory_in_r²SCAN": {"fs": 239, "steps": 335, "the_projectile's_greatest_depth_Å": 2.94, "its_closest_approaches_Å": {"F": 1.3, "Hf": 1.38, "O": 0.81}, "greatest_kinetic_energy_of_one_of_the_slab's_atoms_eV": {"O": {"in_the_trajectory": 0.31, "from_a_head-on_collision_of_two_free_atoms": 1.12}, "Hf": {"in_the_trajectory": 0.12, "from_a_head-on_collision_of_two_free_atoms": 0.11}, "F": {"in_the_trajectory": 0.18, "from_a_head-on_collision_of_two_free_atoms": 0.96}}, "where_the_energy_is_at_the_end_eV": {"the_motion_of_all_that_left": 0.0, "the_motion_of_all_that_stayed": 1.64, "potential_energy": 2.28, "taken_up_by_friction": 1.05, "lost_by_the_total's_error": 0.03}, "some_steps": {"columns": ["fs", "the projectile's depth, Å", "its kinetic energy, eV", "its nearest atom, Å", "the slab's kinetic energy, eV", "the potential energy, eV"], "rows": [[0.3, -3.54, 5.02, "F 2.82", 0.0, -0.02], [2.3, -2.91, 4.98, "F 2.26", 0.0, 0.02], [4.4, -2.28, 4.73, "F 1.75", 0.0, 0.27], [6.5, -1.66, 4.03, "F 1.38", 0.01, 0.97], [8.9, -1.04, 3.62, "F 1.33", 0.04, 1.34], [11.3, -0.46, 3.4, "F 1.66", 0.11, 1.49], [13.8, 0.08, 2.92, "O 1.48", 0.16, 1.91], [16.6, 0.58, 2.61, "O 1.54", 0.23, 2.14], [29.8, 2.9, 1.45, "O 0.81", 0.3, 3.24], [44.9, 2.31, 2.9, "O 1.72", 0.84, 1.2], [91.2, 2.46, 0.55, "O 1.55", 1.55, 2.74], [149.5, 2.16, 0.38, "O 1.71", 1.5, 2.66], [237.6, 2.1, 0.17, "O 1.11", 1.5, 2.26]]}}, "the_hardest_collision": {"about": "The step with the greatest force on the projectile, before anything had left. Its potential energy counts from the slab at rest and the projectile far away, and is a single point in each method on r²SCAN's structures.", "fs": 29.8, "depth_Å": 2.9, "nearest_atom": "O", "distance_Å": 0.81, "r²SCAN_force_eV_per_Å": 14.9, "the_projectile's_kinetic_energy_eV": 1.45, "potential_energy_eV": {"r²SCAN": 3.24, "r²SCAN+rVV10": 3.18, "PBEsol": 2.87, "RPBE": 3.46}, "the_methods'_spread": "0.59 eV, which is 12% of the impact's energy"}, "afterwards": {"about": "The slab was relaxed in r²SCAN to forces of 0.06 eV/Å, which can leave a few tenths of an eV of strain. The lasting energy is that of this slab over the untouched slab's and the free projectile's. The other methods' are single points on r²SCAN's structures.", "lasting_energy_eV (negative is downhill)": {"r²SCAN": -0.02, "r²SCAN+rVV10": -0.04, "PBEsol": -0.31, "RPBE": -0.09}, "methods_on_its_sign": "too near zero to tell", "net_moment_before_and_after_μB": [0.0, 1.0], "the_projectile's_place": "0.82 3.30 -1.93"}, "starting_structure": {"about": "36 atoms at and beneath the first contact, relaxed in r²SCAN. All places are in Cartesian Å, with x and y from the aim, and z from the host's top. The line of flight crosses x = y = 0 at z = 3.78.", "cell": [[11.87, 0.0, 0.0], [-4.945, 11.033, 0.0], [0.0, 0.0, 24.8]], "r²SCAN_gap_on_these_k-points_eV": 5.22, "atoms": ["F -0.35 3.53 1.78", "F 1.84 -3.21 1.19", "F -3.76 0.47 1.19", "F 0.22 -1.12 0.96", "F 2.80 -0.61 0.89", "F -2.80 3.07 0.89", "F 1.07 1.84 0.64", "F -2.29 -2.15 0.33", "F 3.97 1.53 0.33", "Hf -0.69 3.01 0.00", "Hf -1.35 -4.34 0.00", "O -1.52 1.18 -0.09", "Hf 1.99 -2.06 -0.30", "Hf -3.61 1.62 -0.29", "Hf -1.10 -0.69 -0.48", "F -0.04 -2.76 -0.73", "F 0.62 4.60 -0.72", "Hf 2.21 1.47 -0.98", "Hf -4.06 -2.20 -0.98", "F 0.90 -0.24 -1.08", "O -3.17 -0.35 -1.21", "O 3.09 3.33 -1.21", "O 3.35 -0.26 -1.43", "O -2.25 3.42 -1.43", "O 0.46 2.26 -1.71", "O -1.10 -1.10 -2.42", "O 1.71 -2.06 -2.73", "O -3.90 1.61 -2.73", "O 2.50 1.56 -3.08", "Hf -2.79 -0.16 -3.35", "O -1.51 1.39 -3.54", "Hf 2.99 -0.50 -3.55", "Hf 0.44 2.02 -3.77", "Hf -0.03 -2.00 -3.97", "O 0.94 -0.04 -4.25", "O -1.72 -1.06 -4.89"]}, "run_times": ["r²SCAN relaxation in VASP (132 atoms): 1,731 s on 32 vCPUs (AMD EPYC).", "single points of a free atom or molecule in VASP, in several spin states (r²SCAN) (1 atoms): 30 s on 16 vCPUs (AMD EPYC).", "a leg of a r²SCAN trajectory in VASP, 7 runs (133 atoms): 2,533 to 7,482 s each on 32 vCPUs (AMD EPYC, Intel Xeon).", "single points in VASP (r²SCAN, r²SCAN+rVV10, PBEsol, RPBE), 3 runs (132 to 133 atoms): 383 to 1,319 s each on 32 vCPUs (AMD EPYC).", "single points of a free atom or molecule in VASP, in several spin states (r²SCAN, r²SCAN+rVV10, PBEsol, RPBE) (1 atoms): 65 s on 16 vCPUs (AMD EPYC).", "r²SCAN relaxation in VASP, after an impact (133 atoms): 3,241 s on 32 vCPUs (AMD EPYC).", "r²SCAN single point in VASP, with Bader's charges by critic2 (132 atoms): 262 s on 32 vCPUs (AMD EPYC)."]}